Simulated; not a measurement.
{"formula": "Ca2SnIrO6", "space_group": "P2_1/c", "property": "refractive index and optical absorption", "method": {"name": "r²SCAN by independent particles, moved to HSE06's gap, without excitons, local fields, phonons or spin–orbit coupling", "program": "The DFT code (and the DFT code for the ground state's spin–orbit coupling)", "known_error": "We have no test on magnets, and in our tests on 54 other crystals with direct gaps over 1.2 eV, it missed the refractive index measured below the gap by 3% on average."}, "notes": ["Spin–orbit coupling, which is left out, may change the gap and this spectrum.", "The onsets share the error of HSE06's gap. In our one test on a magnet of a 4d or 5d metal HSE06's gap was about 2 eV wider than the measured one, and in 44 magnetic insulators of 3d metals it missed by 0.7 eV on average.", "The remaining notes are on the crystal's structure and ground state.", "The magnetic orders were compared without spin–orbit coupling, which is strong on Ir, and can change which is lowest.", "r²SCAN can choose the wrong magnetic order, or give one to a crystal that really has none."], "caution": "Some of these results are doubtful; see the notes after them.", "values": {"refractive_index_at_long_wavelengths": 2.45, "electronic_permittivity": 6.02, "refractive_index_at_589_nm": 1.41, "refractive_index_at_589_nm_by_polarisation": {"at 5° from c": 0.85, "along b": 1.14, "nearly perpendicular to the bc plane": 2.26}, "birefringence_at_long_wavelengths": 0.158, "birefringence_at_589_nm": 1.414, "abbe_number": null, "onset_of_direct_absorption_at_1_per_μm_eV": 1.73, "onset_above_band_gap_eV": 0.05, "onset_of_direct_absorption_at_10_per_μm_eV": 1.78, "direct_absorption_at_589_nm_per_μm": 26, "efficiency_of_an_ideal_solar_cell_0.5_μm_thick_by_direct_absorption_percent": 23.2}, "structure": {"cell": {"a": 5.426, "b": 5.683, "c": 9.392, "beta": 124.32}, "sites": [["Ca", "4e", 0.2683, 0.058, 0.7505], ["Sn", "2a", 0, 0, 0], ["Ir", "2d", 0.5, 0, 0.5], ["O", "4e", 0.151, 0.0404, 0.2556], ["O", "4e", 0.2527, 0.6973, 0.0524], ["O", "4e", 0.3595, 0.1982, 0.0538]], "relaxed_in": "r²SCAN", "starting_structure": "a calculated one from the Alexandria database"}, "ground_state": {"method": "r²SCAN", "program": "The DFT code, and the DFT code for spin–orbit coupling, in r²SCAN's locally collinear form", "energy_above_hull_meV_per_atom": 57, "magnetic_order": "antiferromagnetic"}, "notes_on_the_results": {"notes": ["Every transition is moved up by 1.32 eV, which makes the least direct gap 1.72 eV, as in HSE06. The band gap in HSE06 is 1.68 eV, and without phonons nothing is absorbed between the two.", "The transition across r²SCAN's least direct gap is forbidden or nearly so: its Kane energy 2|p|²/m is under 0.01 eV. No transition at that point up to 3.0 eV higher has a mean Kane energy of 1 eV. But absorption is strong just above that gap, so the transition across the least direct gap doesn't describe the edge.", "The polarisations' onsets lie close together: their spread, from where one reaches 1 per μm to where all do, is 0.05 eV.", "Up to 9 eV, the mean ε₂, smoothed by 0.1 eV, has peaks of 9.7 at 1.9 eV, 1.0 at 2.6 eV, 4.9 at 4.1 eV and 5.0 at 7.8 eV.", "Light of 589 nm lies above the direct gap, so the index there is the real part of a complex one, which we haven't tested and which can change fast with the wavelength. The mean index doesn't rise from 656 nm to 486, where it is 3.41 and 2.15, so it has no Abbe number.", "The mean indices, the absorption, its onsets and the efficiency are from n and k averaged over the three principal polarisations, whose permittivities are the eigenvalues of the complex tensor. The electronic permittivity is the mean of those eigenvalues in the static limit, and so needn't be the mean index squared. At 589 nm the three polarisations have indices of 0.86, 1.14 and 2.25, and coefficients 4πk/λ of 30, 29 and 18 per μm. Where the polarisations differ much, a real film or powder can be far from their mean, depending on its grains' size and orientation. Strong transitions at lower photon energies push at least one polarisation's ε₁ near or below zero there. Local fields and those transitions' lifetimes would move and weaken that resonance, so the values at this wavelength are only rough.", "Sunlight (AM1.5G) offers 23.1 mA/cm² above the band gap of 1.68 eV, of which a film 500 nm thick on a mirror, with no reflection at its front, absorbs 18.4. With only the radiative loss of a perfect absorber with that gap, a film's efficiency would be 23.2%. That is as uncertain as the absorption near the edge.", "The shift exceeds the gap that it corrects, so the strength of the absorption near the edge is uncertain. Where that absorption is strong, the index is uncertain too, even at long wavelengths. In a magnet one shift for all transitions is crude, and those within an ion's own shell, which colour many such crystals, are missing. If p, d or f levels of Ir form a band edge, spin–orbit coupling mixes them, which can brighten a weak or forbidden transition, though not one that parity forbids.", "HSE06 can hold up moments and open a false gap in a compound of a 4d or 5d metal that is really a metal, as many ruthenates and molybdates are.", "The remaining notes are on the crystal's structure and ground state.", "Without a U, the gap in r²SCAN of a compound with moments on an open d shell can be several times too narrow.", "Spin–orbit coupling takes the ground state's largest spin moment from 0.45 to 0.13 μB.", "The two runs' gaps are 0.42 eV with the coupling and 0.40 eV without it. The gap with the coupling is given as it stands, so its difference from the ground state's own gap includes the change of PAW data. With the coupling, single spins ended up to 88° from their starting order and axis, so its changes include that.", "With spin–orbit coupling, Ir's spin density can point many ways within each atom, and r²SCAN has no unique form for that. The run with it takes the locally collinear form, which follows the spin's direction at each point. The gap and Ir's spin can depend strongly on that choice, and on the code. The projected form, which is the DFT code's default and takes only the spin along one axis, tends to give narrower gaps, and the multicollinear form wider ones. None is known to be the most accurate."]}, "run_times": {"this_property": ["HSE06 single point with band energies (40 atoms, 18 k-points, bands at 8 k-points, spin-polarised): 81 s on 32 vCPUs (AMD EPYC).", "r²SCAN single point with independent-particle optics (40 atoms, 80 k-points, 342 bands, k·p interpolation between the k-points, spin-polarised): 2.7 min on 16 vCPUs (AMD EPYC).", "r²SCAN single point with independent-particle optics (40 atoms, 80 k-points, 1 k-point for the optics, 105 empty bands, spin-polarised): 72 s on 16 vCPUs (AMD EPYC).", "Together these used 1.8 vCPU-hours."]}}